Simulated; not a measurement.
{"formula": "AgCdAlTe3", "space_group": "Cm", "property": "point defect", "of": {"defect": "Al vacancy"}, "method": {"name": "r²SCAN+rVV10 supercell at one k-point, searched from several starting structures in PBEsol, corrected for its size, and set against HSE06's band edges", "program": "VASP 6.6.1, with our DFT code for the band edges and the permittivity, and pydefect 0.10.1 for the correction", "known_error": "This sort of defect wasn't checked systematically, but donors' levels deeper than 0.1 eV were 0.4 eV from measured ones on average, and anion vacancies' 0.6 eV, and localised holes were up to 0.8 eV too deep; formation energies were 0.5 eV off for Schottky and Frenkel pairs, nearly all in halides, and a like calculation of neutral oxygen vacancies was 0.8 eV off."}, "notes": ["Charges from +3 to −3 were calculated, in a supercell of 48 atoms whose images lie 10.9 Å apart. There, at one mean-value k-point, away from Γ, VASP relaxed 32 defect structures with PBEsol, and then, with r²SCAN+rVV10, the best at each charge that the defect held. A relaxation stops, often at its first step in the second functional, once it is predicted to gain under 4 meV more in the first or 8 meV in the second, and that gain is counted. One that runs out of steps may have up to 50 meV left. The size correction (after Kumagai and Oba) uses a static permittivity of 9.8 to 10.3 by axis.", "The remaining notes are on the crystal's structure and ground state.", "r²SCAN+rVV10 puts Cu's and Ag's filled d levels too high, so such a compound's gap is typically 0.6 to 1.1 eV too narrow, and can close."], "caution": "Some of these results are doubtful; see the notes after them.", "values": {"host_band_gap_eV": 1.32, "stable_charges": [1, -1, -2, -3], "further_charges_may_be_stable": true, "transition_levels": [{"charges": "+1/-1", "above_valence_band_eV": 0.02, "below_conduction_band_eV": 1.3}, {"charges": "-1/-2", "above_valence_band_eV": null, "below_conduction_band_eV": null}, {"charges": "-2/-3", "above_valence_band_eV": 0.93, "below_conduction_band_eV": 0.4, "kind": "hole localised at the defect"}], "formation_energy_with_fermi_level_at_valence_band_top_eV": {"+2": 2.35, "+1": 1.84, "0": 1.87, "-1": 1.89, "-2": 2.26, "-3": 3.19}, "formation_energy_with_fermi_level_in_mid_gap_eV": 0.94, "growth_for_these_energies": {"favours_the_defect": "most", "chemical_potentials_from_elements_at_0_K_eV": {"Al": -1.47}, "in_equilibrium_with": ["the phases into which the crystal would decompose, in its place", "elemental Te", "solid AgAlTe₂ from the Materials Project", "solid Ag₂Te from the Materials Project"]}, "opposite_growth": {"chemical_potentials_from_elements_at_0_K_eV": {"Al": -0.92}, "in_equilibrium_with": ["the phases into which the crystal would decompose, in its place", "elemental Ag", "solid CdTe from the Materials Project", "solid AgAlTe₂ from the Materials Project", "solid CdAl₂Te₄ from the Materials Project"], "adds_to_formation_energy_eV": 0.55}, "unpaired_electrons": {"+1": 0, "-1": 2, "-2": 1, "-3": 0}}, "structure": {"cell": {"a": 14.828, "b": 4.427, "c": 6.434, "beta": 115.74}, "sites": [["Ag", "2a", 0, 0, 0], ["Cd", "2a", 0.3283, 0, 0.3257], ["Al", "2a", 0.6595, 0, 0.6421], ["Te", "2a", 0.1602, 0, 0.8833], ["Te", "2a", 0.5014, 0, 0.2558], ["Te", "2a", 0.8242, 0, 0.5899]], "relaxed_in": "r²SCAN+rVV10", "starting_structure": "a calculated one, made by putting other elements into a structure from the Materials Project or the Crystallography Open Database and relaxing it with the learned potential PET-OMat"}, "ground_state": {"method": "r²SCAN+rVV10", "program": "our DFT code", "energy_above_hull_meV_per_atom": 20, "magnetic_order": "none"}, "notes_on_the_results": {"notes": ["Aligned by the mean electrostatic potential, HSE06's valence-band top lies 0.30 eV below r²SCAN+rVV10's, and its conduction-band bottom 0.12 eV above r²SCAN+rVV10's, whose gap is 0.90 eV with the supercell's settings. These values leave out spin–orbit coupling, which narrows the ground state's gap by 0.07 eV. Unless it is said below, a deep level stays put while those edges move, so its depth changes by that edge's shift.", "The level (+1/−1) takes more than one electron at once, but there the charge 0 lies 0.01 eV higher, so near that a negative U isn't shown. The level (−1/−2) isn't settled, since if the localised hole comes out too deep, it comes out too near the valence band. The crossing (−1/−3) doesn't depend on that, and lies 0.65 eV above the valence-band top. At the level (−2/−3) the hole is localised on and around one Te (one with 2 Ag and 1 Cd neighbours). Its energy is taken from the orbital that it empties, in the distorted cell with that orbital filled, since r²SCAN would spread it out, and moves with the valence-band top from r²SCAN to HSE06. In our tests holes that spread this far over their neighbours came out 0.2 to 0.3 eV too deep in a cell of the usual size.", "At a charge of −3, its 4 nearest Te (at first 2.57 to 2.70 Å away) move by up to 0.4 Å inwards. At a charge of −1, with two unpaired electrons, its 4 nearest Te (at first 2.57 to 2.70 Å away) move by up to 0.4 Å inwards. At a charge of +1, one Te atom nearby moves 2.0 Å towards the site, and then has 2 Te at 2.82 to 2.84 Å and 1 Ag at 3.04 Å. At a charge of −2 the defect has the localised hole. 30% of its orbital is on one Te, with 23% in all on two Ag and 11% on another Te nearby. The first Te's bond to Cd, of 2.69 Å, lengthens by 0.06 Å, and its 2 bonds to Ag, of 2.71 Å, lengthen by between 0.01 and 0.04 Å.", "These energies put the crystal 20 meV per atom above its competing phases of other formulas, which is within the functional's error, so it is taken as level with them, which narrows the chemical potentials' range or fixes them.", "The following capture's numbers are only for information, and aren't settled, since the carrier is loosely trapped, and in GaN such a one's emission came out 0.8 eV too low. At a charge of −2 the defect can capture an electron from the conduction-band bottom, which frees 0.40 eV. The atoms then move, by 2.6 amu^½ Å in mass-weighted distance, and give 0.11 eV to phonons, so the emission peaks at 0.29 eV. Of that relaxation, 0.05 eV is the correction for the cell's size, mostly for the ions' polarisation beyond it. The motion and its forces are only those within the cell. They relax too little within the cell for the phonons' energy to be told from noise, but by a classical estimate the band is 0.17 eV wide at half its height at 300 K. As it came, that energy is 20 meV, for a Huang–Rhys factor of 5.3, which is only for information. The two states' parabolas cross 0.20 eV up, which is the classical barrier to capture without light. Any error in HSE06's gap passes into these energies.", "At a charge of −1 at least one starting structure didn't settle, or rearranged the whole cell, and is left out. At a charge of −1 or above, the vacancy's holes can bond the anions around it in many ways. So further starting structures brought those anions together, or moved one towards the empty site. The most promising new structures, if any, were also relaxed in r²SCAN+rVV10, and count where it finds them clearly lower. A still lower one isn't ruled out.", "With the Fermi level at the conduction-band bottom, Cd on Al's site and a distant vacancy of Cd together cost 1.0 eV less, so there this vacancy may turn into such a pair.", "These numbers aren't settled, and are only for information. Counted from the valence-band top, the runs put the level (−1/−2) at 0.37 eV.", "With the Fermi level at the valence-band top, the formation energy is 3.08 eV at a charge of +3. By these runs that charge is never stable, and in a larger cell the defect may not keep it.", "With the Fermi level less than 0.26 eV below the conduction-band bottom its energy is below zero, so it would form until it had pushed the Fermi level back.", "At a charge of +2, where it isn't stable, the last carriers may be the band's own, which only so small a cell holds near the defect. The size correction reaches 1.9 eV, so the energy at a charge of −3 is less sure. The level (+1/−1) lies inside r²SCAN's own valence band, and would leave the gap if it moved with that edge to HSE06's. The level (+1/−1) lies so near the valence-band top that the charge +1 may not be stable. The charge −2 is stable by only 0.28 eV, which is within this method's error, so it may not be stable at all. Each charge's spin was chosen at a k-point that splits degenerate levels, and in PBEsol unless another came close there, so a higher one may be the true one. Only the nearest neighbours are listed, so longer bonds may be left out."]}, "run_times": {"this_property": ["Our DFT code, r²SCAN single point, 2 runs (6 atoms): 5 s (48 k-points) and 29 s (192 k-points) on 4 vCPUs.", "Our DFT code, r²SCAN single point with band energies (6 atoms, 135 k-points, bands at 164 k-points): 17 s on 16 vCPUs (Intel Xeon).", "Our DFT code, r²SCAN single point with band energies (6 atoms, 135 k-points, bands at 21 k-points): 22 s on 4 vCPUs (Intel Xeon Platinum 8488C).", "Our DFT code, HSE06 single point with band energies (6 atoms, 72 k-points, bands at 2 k-points): 77 s on 16 vCPUs (AMD EPYC).", "Our DFT code, HSE06 single point (6 atoms, 72 k-points): 59 s on 16 vCPUs (AMD EPYC).", "Our DFT code, r²SCAN single point with band energies (6 atoms, 135 k-points, bands at 4 k-points): 14 s on 4 vCPUs (AMD EPYC).", "Our DFT code, r²SCAN DFPT Γ-point phonons, permittivity and Born charges with their ground state (6 atoms, 135 k-points, further k-points of its own for the field's response): 66 s on 16 vCPUs (AMD EPYC).", "pydefect, finite-size charge corrections, 49 runs: 2 to 4 s each on 4 vCPUs, summing to 1.7 min.", "Its runs, timed or not, include those on the perfect crystal, and any on an element, but not those behind its hull of competing phases."]}}